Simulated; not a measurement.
{"material": "amorphous Ta₅₀Hf₂₈Al₂₂ oxide", "nominal_atomic_percent": {"Al": 7.01, "Hf": 8.92, "O": 68.15, "Ta": 15.92}, "how_its_cells_were_made": "The learned potential PET-MAD-S 1.6 cooled 6 melts of about 100 atoms (starting temperature 4200 to 4400 K) at 92 to 98 K/ps, with its pressure corrected to DFT's, to 45% of their starting temperature, and then to 300 K in a few ps. VASP, in r²SCAN+rVV10 without spin, then relaxed each glass's atoms and volume at 0 K. Springs kept the hot anions from pairing. So fast a quench leaves more disorder than a real glass has, and the composition may really crystallise or unmix.", "cell": "Number 2 of 6. One cell's values scatter about the glass's.", "atoms_in_the_cell": {"Al": 7, "Hf": 9, "O": 71, "Ta": 17}, "structure": {"method": "A learned potential's quench, last relaxed in r²SCAN+rVV10 by our DFT code.", "cubic_cell_side_angstrom": 11.102, "positions_angstrom": {"Al": [[0.69, 10.04, 0.54], [2.91, 4.61, 4.65], [5.33, 2.59, 1.07], [9.74, 10.17, 5.83], [8.35, 4.87, 8.14], [8.33, 8.86, 1.49], [1.64, 8.64, 6.01]], "Hf": [[8.94, 9.63, 9.22], [8.86, 2.49, 4.45], [8.62, 1.22, 0.7], [8.34, 1.52, 7.96], [2.14, 5.63, 7.92], [1.24, 0.25, 7.55], [3.44, 9.98, 10.28], [10.46, 0.03, 3.0], [2.98, 3.77, 10.66]], "O": [[11.1, 7.06, 10.76], [3.53, 2.34, 1.17], [6.11, 8.5, 5.34], [6.94, 3.26, 3.91], [1.62, 4.79, 0.83], [4.91, 2.64, 6.9], [0.33, 9.34, 2.12], [8.92, 10.49, 1.61], [4.09, 0.67, 9.71], [10.19, 8.24, 8.36], [6.5, 1.51, 8.6], [10.08, 3.24, 5.87], [8.6, 0.45, 9.86], [4.16, 3.29, 4.22], [9.79, 6.75, 4.62], [2.3, 10.96, 0.59], [5.35, 10.65, 7.03], [3.55, 4.11, 8.75], [3.21, 7.61, 1.74], [9.19, 10.84, 7.44], [9.01, 5.89, 9.39], [1.16, 7.85, 4.56], [3.99, 5.84, 3.96], [0.0, 1.51, 8.43], [2.11, 6.75, 9.66], [10.04, 5.04, 1.01], [7.56, 5.49, 0.46], [1.36, 0.62, 3.2], [9.99, 9.46, 4.12], [4.37, 9.6, 3.4], [9.81, 4.25, 3.59], [7.04, 9.11, 8.79], [6.84, 6.91, 7.26], [4.37, 6.4, 7.83], [5.16, 3.67, 10.75], [6.79, 8.82, 2.25], [0.98, 4.4, 9.22], [5.58, 4.1, 2.0], [3.1, 4.74, 6.36], [11.1, 0.59, 1.02], [3.23, 9.35, 5.89], [0.47, 10.03, 6.25], [1.17, 4.76, 4.23], [6.73, 1.61, 0.99], [2.94, 1.04, 7.21], [9.73, 0.66, 4.91], [5.36, 0.65, 4.67], [4.25, 8.91, 8.81], [1.78, 10.0, 8.82], [0.49, 5.4, 6.82], [3.7, 5.66, 0.13], [8.77, 5.5, 6.49], [4.83, 9.43, 0.47], [5.78, 4.66, 5.66], [9.35, 7.51, 2.0], [1.58, 7.66, 7.47], [1.84, 8.7, 10.99], [8.66, 8.74, 6.06], [5.83, 6.9, 10.22], [0.78, 6.59, 2.22], [0.73, 2.91, 2.19], [8.46, 8.31, 10.89], [7.09, 6.32, 4.1], [1.44, 2.34, 10.7], [9.26, 1.71, 2.64], [5.54, 6.53, 2.01], [9.19, 3.31, 8.47], [6.62, 4.5, 8.33], [7.51, 2.0, 6.07], [9.76, 2.71, 11.01], [10.77, 9.73, 10.24]], "Ta": [[9.24, 6.47, 0.02], [2.05, 6.74, 0.59], [0.73, 8.24, 9.24], [4.97, 8.49, 2.04], [5.73, 7.81, 8.62], [1.76, 1.42, 1.57], [10.98, 2.94, 9.65], [10.49, 5.02, 5.43], [5.68, 2.43, 5.1], [7.83, 7.17, 5.68], [5.68, 5.14, 3.66], [4.78, 0.99, 8.0], [10.85, 7.92, 3.33], [5.71, 5.43, 0.4], [0.18, 4.65, 2.34], [4.89, 9.85, 5.25], [5.0, 4.66, 7.43]]}}, "density": {"method": "The volume that VASP's r²SCAN+rVV10 gave after the learned potential's quench.", "known_error": "It was 4% from the measured density (root mean square) in 45 oxide glasses and dense films.", "g_per_cm3": 7.29}, "thermal_conductivity": {"method": "Calculated by the harmonic theory of Allen and Feldman, in r²SCAN+rVV10 without spin, by our plane-wave PAW DFT code. That relaxed the cell's atoms again at its volume, to 0.003 eV/Å, and found its force constants by perturbation theory, at 500 eV and Γ. They were interpolated to 4×4×4 wavevectors, with the long-ranged forces of the Born charges. A mode's diffusivity sums its couplings to the others by the heat flux, and we gave that sum's delta function a Gaussian's standard deviation of 1.1 meV, which is four spacings of the lower half of the modes. The modes have Bose–Einstein statistics, and the structure is frozen at every temperature. Anharmonicity, the long free paths of sound waves, any electrons' heat and a film's interfaces are left out.", "known_error": "It usually reads low, and it failed its check on films. For about 55 bulk oxide glasses at room temperature, it gave a median 0.8 of the measured value, and 0.65 to 1.1 for eight in ten. About a quarter of those were measured as diffusivities, which we multiplied by our own heat capacities. For 19 oxide and nitride films the median was 0.8 too, but that range was 0.5 to 1.6, and it predicted the changes between one laboratory's films no better than assuming none. In–Zn and In–Ga–Zn oxides read 0.45 to 0.75, and no oxide of Hf or Zr could be checked. Other temperatures are nearly unchecked, and the cold values can be much lower still, as Si₃N₄'s was at 100 K.", "at_300_k_w_per_m_k": 0.721, "along_x_y_and_z_at_300_k_w_per_m_k": [0.748, 0.703, 0.71], "by_temperature_w_per_m_k": {"100 K": 0.356, "150 K": 0.489, "200 K": 0.589, "250 K": 0.664, "300 K": 0.721, "400 K": 0.796, "500 K": 0.84, "600 K": 0.868}}, "dielectric_response": {"method": "Perturbation theory in r²SCAN+rVV10 by our DFT code, on a shifted 2×2×2 mesh, with the ions' part from the harmonic modes at Γ. One soft mode can dominate that part in a cell.", "known_error": "These weren't themselves checked against measurements. In 356 oxide cells both constants were a median 2% above those of a method in VASP, whose static constant erred by about 25% against measured oxides. That one was 1.6 to 1.8 times too high for five of nine films with much La or Zr, and only 0.4 to 0.6 of the four highest measured constants, those of Nb₂O₅, SrTa₂O₆, LaLuO₃ and a bismuth borate.", "electronic_dielectric_constant": 3.97, "static_dielectric_constant": 14.8, "mean_born_charges_e": {"Al": 3.17, "Hf": 4.95, "O": -2.35, "Ta": 5.88}}, "run_times": ["r²SCAN+rVV10 relaxation, perturbation theory with a field and Allen–Feldman sums in our DFT code (104 atoms): 706 s on 16 vCPUs (AMD EPYC)."]}